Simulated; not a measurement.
{"formula": "Cs2Te2", "space_group": "Pbam", "property": "band gap under pressure", "method": {"name": "r²SCAN+rVV10, from cells of slightly less and more volume with the shape and atoms relaxed, at 0 K", "program": "our DFT code", "known_error": "In our tests of r²SCAN on nine mostly stiff crystals without moments, the gap's dE/d ln V was on average 1.0 eV from the measured one and its dE/dP 7 meV per GPa, though a soft crystal's error per GPa can be many times that."}, "notes": ["The slopes leave out spin–orbit coupling, which can change them.", "The remaining notes are on the crystal's structure and ground state.", "The gap in r²SCAN+rVV10 is typically 20 to 30% too narrow, by our tests."], "caution": "Some of these results are doubtful; see the notes after them.", "structure": {"cell": {"a": 6.075, "b": 11.538, "c": 4.993}, "sites": [["Cs", "4g", 0.1645, 0.1379, 0], ["Te", "4h", 0.1374, 0.4024, 0.5]], "relaxed_in": "r²SCAN+rVV10", "starting_structure": "a calculated one from the Materials Project"}, "values": {"gap_slope_with_pressure_meV_per_GPa": 28.1, "gap_slope_with_log_volume_eV": -0.44, "least_direct_gap_slope_with_log_volume_eV": -0.63, "hydrostatic_bulk_modulus_GPa": 15.6}, "ground_state": {"method": "r²SCAN+rVV10", "program": "our DFT code", "energy_above_hull_meV_per_atom": 0, "band_gap_eV": 1.31, "band_gap_with_spin_orbit_eV": 1.25, "magnetic_order": "none"}, "notes_on_the_results": {"notes": ["With 2% less and more volume (steps of 0.02 in ln V), and the shape and atoms relaxed, the pressure changes by +0.33 and −0.29 GPa, which is a bulk modulus of 15.6 GPa. Each 1% of volume changes a by 0.41%, b by 0.32% and c by 0.27%.", "The r²SCAN+rVV10 gap changes by +9 meV when squeezed and by −9 meV when stretched, so dE/d ln V is −0.44 eV and dE/dP is 28.1 meV per GPa.", "The least direct gap changes by +13 meV when squeezed and by −13 meV when stretched, so its dE/d ln V is −0.63 eV and its dE/dP is 40.2 meV per GPa.", "A slope of under 1 eV in the volume is within the method's error, so even its sign is unsure.", "The remaining notes are on the crystal's structure and ground state.", "Only estimates put some other structures of this formula higher, so one may still be lower. They rest on stored DFT results in our DFT code's r²SCAN and VASP's r²SCAN, shifted by a fit to the scale of our DFT code's r²SCAN+rVV10. Only the shift depends on structures that a learned potential relaxed."]}, "run_times": {"this_property": ["Our DFT code, r²SCAN+rVV10 relaxation in a fixed cell, 6 runs (8 atoms, 120 k-points): from 7 s (1 step) to 15 s (4 steps) on 16 vCPUs (AMD EPYC), summing to 62 s.", "Our DFT code, r²SCAN+rVV10 single point with band energies, 3 runs (8 atoms, 24 k-points, bands at 41 k-points): 15 to 23 s each on 4 vCPUs (AMD EPYC), summing to 54 s.", "Together these used 20 vCPU-minutes."]}}